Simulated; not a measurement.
{"formula": "MnGa2Te3S", "space_group": "P1", "property": "lattice thermal conductivity", "of": {"temperature_K": 600}, "method": {"name": "the phonons' Boltzmann equation with three-phonon, four-phonon and isotope scattering but none by spins, and wave-like tunnelling between branches, on forces from r²SCAN+rVV10", "program": "The DFT code, phono3py 4.13 and FourPhonon 1.3, with our own scripts for the force constants", "known_error": "In our test of r²SCAN near 300 K on 44 crystals that are bonded in three dimensions, it lay typically 13% above single crystals' measured values and 50% above polycrystals', and one in ten was off by a factor of 2. None of those was a metal or a magnet, or held hydrogen."}, "notes": ["Te and S are ordered here on sites with like surroundings, over which a real sample may mix them at random. The conductivity is the ordered model's. Scattering by disorder is left out, so the disordered alloy's may be several times lower, above all where it mixes unlike masses.", "The conductivity is a mean over directions, for the perfect lattice as it is at 0 K, whether or not that survives to this temperature.", "The force constants were fitted to the forces in 142 randomly displaced supercells, with Born charges found by perturbation theory with PBEsol+U, on the crystal as relaxed in that, with a U of 3.9 eV on Mn.", "The forces are those of the antiferromagnetic state that was calculated, at 0 K. Heat that the spins carry is left out, and so is their scattering of phonons. That scattering would lower the lattice's part, above all where the spins are disordered. In our test at 300 K, MnF₂, MnO and MnTe, and NiO and Fe₂O₃ with a U, came out at 0.7 to 1.4 times their measured conductivities, but Cr₂O₃ at 3.4 times.", "The strongest bonds set the cubic forces' share, which says little of a loosely held atom.", "The carriers' medians are weighted by the heat that each mode carries, and that of the free path needn't be the product of the other two. These medians follow whichever modes still carry the heat, so more scattering can raise them.", "Branches are counted from the lowest at each wavevector.", "The phonons' mesh has 1,573 wavevectors, and a listed mode's share of the heat is that of all its equivalent wavevectors together. The modes nearest Γ also stand for the longer waves that the mesh misses, so their shares, and those of the lowest frequencies, depend on the mesh. The four-phonon rates are sampled at random, so the lifetime and share of a mode that is scattered mostly that way can be far off.", "Tunnelling between branches is in the conductivity, and is left out of the shares of the heat and of the medians.", "An element's sites are numbered in the order in which the structure lists them.", "The heat capacity and the diffusivity too are the vibrations' alone.", "Wavevectors q are in the reciprocal axes of the conventional cell.", "The values leave out spin–orbit coupling.", "The remaining notes are on the crystal's structure and ground state.", "Without a U, the gap in r²SCAN+rVV10 of a compound with moments on an open d shell can be several times too narrow.", "With spin–orbit coupling a gap in r²SCAN+rVV10 is usually too narrow, so it needn't be nearer the real one than the gap without.", "r²SCAN+rVV10 can choose the wrong magnetic order, or give one to a crystal that really has none."], "structure": {"cell": {"a": 5.889, "b": 5.998, "c": 6.994, "alpha": 115.04, "beta": 113.26, "gamma": 91.16}, "sites": [["Mn", "1a", 0, 0, 0], ["Ga", "1a", 0.2291, 0.6946, 0.4673], ["Ga", "1a", 0.4544, 0.4567, 0.9861], ["Te", "1a", 0.0678, 0.5585, 0.7092], ["Te", "1a", 0.5944, 0.1013, 0.7083], ["Te", "1a", 0.8393, 0.8489, 0.2527], ["S", "1a", 0.3506, 0.3619, 0.2344]], "relaxed_in": "r²SCAN+rVV10", "starting_structure": "a calculated one from the Open Quantum Materials Database"}, "values": {"conductivity_W_per_m_K": 2.4, "conductivity_by_axis_W_per_m_K": {"a": 2.1, "b": 2.1, "c": 2.6}, "principal_conductivities_W_per_m_K": [1.9, 2.2, 2.9], "isotopically_pure_conductivity_W_per_m_K": 2.4, "conductivity_in_100_nm_grains_W_per_m_K": 1.5, "conductivity_by_axis_within_one_100_nm_grain_W_per_m_K": {"a": 1.4, "b": 1.4, "c": 1.7}, "frequency_below_which_heat_is_carried_in_100_nm_grains_cm-1": {"50%": 38, "90%": 73}, "percent_of_heat_by_the_lowest_three_branches_in_100_nm_grains": 81, "lattice_thermal_diffusivity_mm2_per_s": 1.7, "isochoric_heat_capacity_MJ_per_m3_K": 1.43, "heat_carriers": {"median_free_path_nm": 43, "median_speed_km_per_s": 1.9, "median_lifetime_ps": 20, "percent_of_heat_capacity_that_carries_half_the_heat": 0.98}, "frequency_below_which_heat_is_carried_cm-1": {"50%": 31, "90%": 62}, "percent_of_heat_by_frequency_cm-1": {"0 to 10": 6, "10 to 20": 21, "20 to 30": 20, "30 to 40": 23, "40 to 50": 14, "50 to 60": 6, "60 to 70": 3, "70 to 80": 3, "over 80": 4}, "percent_of_heat_by_branch": {"1": 34, "2": 29, "3": 24, "4": 3, "5": 2, "6": 2, "7 to 21": 6}, "modes_that_carry_the_most_heat": [{"branch": 1, "at": "q = (1/13, 0, 0)", "equivalent_wavevectors": 2, "frequency_cm-1": 9, "speed_km_per_s": 2.4, "lifetime_ps": 160, "percent_of_heat": 1.8}, {"branch": 3, "at": "q = (0, 0, 1/11)", "equivalent_wavevectors": 2, "frequency_cm-1": 17, "speed_km_per_s": 3.5, "lifetime_ps": 75, "percent_of_heat": 1.7}, {"branch": 3, "at": "q = (1/13, 0, 0)", "equivalent_wavevectors": 2, "frequency_cm-1": 16, "speed_km_per_s": 3.4, "lifetime_ps": 74, "percent_of_heat": 1.7}, {"branch": 1, "at": "q = (0, 1/11, −1/11)", "equivalent_wavevectors": 2, "frequency_cm-1": 9, "speed_km_per_s": 2.4, "lifetime_ps": 120, "percent_of_heat": 1.5}, {"branch": 3, "at": "q = (0, 1/11, −1/11)", "equivalent_wavevectors": 2, "frequency_cm-1": 19, "speed_km_per_s": 3.2, "lifetime_ps": 62, "percent_of_heat": 1.4}, {"branch": 3, "at": "q = (1/13, 0, −1/11)", "equivalent_wavevectors": 2, "frequency_cm-1": 21, "speed_km_per_s": 3.8, "lifetime_ps": 39, "percent_of_heat": 1.1}, {"branch": 1, "at": "q = (1/13, 0, −1/11)", "equivalent_wavevectors": 2, "frequency_cm-1": 8, "speed_km_per_s": 1.6, "lifetime_ps": 210, "percent_of_heat": 1.1}, {"branch": 1, "at": "q = (0, 1/11, 0)", "equivalent_wavevectors": 2, "frequency_cm-1": 9, "speed_km_per_s": 2.0, "lifetime_ps": 120, "percent_of_heat": 1.1}], "heat_capacity_weighted_anharmonic_linewidth_percent_of_frequency": 2.8, "that_linewidth_without_four_phonon_scattering_percent": 1.7, "cubic_forces_at_classical_thermal_displacements_percent_of_harmonic": 28, "four_phonon_percent_of_heat_carrying_phonons_scattering": 17, "tunnelling_percent_of_conductivity": 3}, "ground_state": {"method": "r²SCAN+rVV10", "program": "dft", "energy_above_hull_meV_per_atom": 51, "magnetic_order": "antiferromagnetic"}, "notes_on_the_results": {"notes": ["The direction of the lowest principal value lies 40° from b.", "The conductivity would be 22% higher without four-phonon scattering, and unchanged in the relaxation-time approximation.", "Our own correction for the longest sound waves, which phono3py's mesh samples poorly, gives 11% of the conductivity.", "The grains' walls are taken to scatter every phonon. The conductivity in grains includes 0.07 W/(m K) of tunnelling, which was calculated again with the walls' scattering added to the modes' widths. The values by axis within one grain include tunnelling.", "By the fitted force constants, the lowest optical mode at Γ is 59 cm⁻¹, with 71% of its kinetic energy on Te (33% on Te2 and 20% on Te1), 16% on Mn and 10% on Ga; and the lowest mode of the waves that double the cell, at q = (0, 1/2, 0), is 34 cm⁻¹, with 63% of its kinetic energy on Te (31% on Te3 and 26% on Te1) and 26% on Ga (16% on Ga1). Under 40 cm⁻¹ the fit can be off by tens of cm⁻¹, and can hide a weak instability. A mode can be low because its atoms are heavy, so these shares needn't show which atom is held most loosely.", "A separate calculation of its harmonic spectrum, by frozen waves, found no imaginary mode at its own wavevectors."]}, "run_times": {"this_property": ["Drawing of randomly displaced supercells: 2 s on 4 vCPUs (AMD EPYC).", "r²SCAN+rVV10 single point, 146 runs (spin-polarised): from 16 s (42 atoms, 6 k-points) to 2.5 min (70 atoms, 12 k-points) on 16 vCPUs, summing to 88 min.", "PBEsol+U single point (14 atoms, 24 k-points, spin-polarised): 19 s on 4 vCPUs (Intel Xeon).", "PBEsol+U single point (14 atoms, 108 k-points, spin-polarised): 24 s on 16 vCPUs (AMD EPYC).", "PBEsol+U relaxation (14 atoms, 24 k-points, spin-polarised, 6 steps): 17 s on 16 vCPUs (AMD EPYC).", "PBEsol+U single point with band energies, 4 runs (14 atoms, 108 k-points, spin-polarised): from 17 s (bands at 15 k-points) to 40 s (bands at 107 k-points) on 16 vCPUs (AMD EPYC), summing to 1.8 min.", "PBEsol+U DFPT permittivity and Born charges with their ground state (14 atoms, 48 k-points, 90-point k-mesh for the density and further k-points of its own for the field's response, spin-polarised): 3.9 min on 16 vCPUs (AMD EPYC).", "phono3py and FourPhonon, phonon Boltzmann transport with three-phonon scattering and randomly sampled four-phonon processes, after a fit of force constants to given forces (7 atoms, 1,573 three-phonon q-points): 15 min on 16 vCPUs (AMD EPYC).", "Together these used 29 vCPU-hours."]}}